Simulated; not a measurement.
{"step": "ZrCpCl3* + AlCl3* → ZrCpCl2* + AlCl4*", "abbreviations": {"Cp": "cyclopentadienyl, C5H5"}, "face": "D0₂₃-ZrAl₃(110)", "about": "Part of a network of reactions for the thermal atomic layer deposition of ZrAl3 on itself. The slab was cut from the crystal at rev-vdW-DF2's lattice (a = 4.007, c = 17.296 Å), and is 8.6 Å thick, with its lowest 57% of atoms held and Al outermost. In rev-vdW-DF2 it had the lowest surface energy of 26 endings of 5 low-index faces that aren't polar, each in its smallest cell, at chemical potentials midway between those of the film's equilibria with its two neighbouring solids. In rev-vdW-DF2's tests of this slab with Cl, CO and an adatom, a finer k-mesh than the energies' moved an energy of adsorption by up to 0.03 eV (1.9%), a wider cell (where the site was the same) by 0.01 eV (0.7%), and more held layers by 0.05 eV (3.6%), where the percentages are of those energies' mean size. The film is taken to be this form of the crystal, though it may grow in another, or be amorphous.", "method": "Plane-wave PAW DFT in our DFT code. rev-vdW-DF2 made the structures and vibrations, from starts that learned potentials proposed, and r²SCAN+rVV10, optB88-vdW and RPBE are single points on those structures. optB88-vdW is close kin to rev-vdW-DF2, so their agreement shows little, and RPBE has no dispersion, so it binds large fragments too weakly. A star marks what is adsorbed. Each fragment is alone in its cell on a clean face, where a film that grows is crowded and rough. Energies are electronic, with no zero-point energy unless they say so. The slab is Al110Zr30, with its lowest 80 atoms held, in a cell of 2.45 nm² by 27.5 Å, with a dipole correction. Its k-mesh is 2×2 shifted for structures and 2×2 shifted for energies, which are extrapolated from a Gaussian smearing of 0.2 eV. Each energy had a search for lower electronic states. rev-vdW-DF2's also tested for a magnet, and the other methods have spin only where it found one. Wavenumbers are with the slab held still, so by the reduced mass the stretch of a bond to one of its atoms is too low, by up to about half where that atom is much the lighter. Reactants and products are each at their lowest found, and apart, from runs that aren't among those timed here. For a metal complex that any cycle doses, a whole silane, H2, O2, O3 and N2O, that is only among the forms in which it lands from the gas. Atoms count as bonded within 1.22 times the sum of their covalent radii plus 0.1 Å, and hollows of different stacking aren't told apart.", "search": "The learned potential PET-MAD began 18 scans and 40 guesses with the bonds half made, and refined the lowest, which it also tried at 24 other places. Another learned potential climbed from 32 copies of the lowest tops. DFT tried 4 of the lowest paths, and a lower one may exist. Moves between sites and conformers are taken to be faster than the step. One calculator jumped between all these structures, which is the likely cause of any warning on its trajectory's energy.", "known_errors": ["Against 15 barriers of small molecules on Ru, Rh, Ir and NiAl, derived from measurements (three are those of functionals that match molecular beams, one of them RPBE), the mean absolute error was 0.41 eV (46% of the mean size) in rev-vdW-DF2, 0.50 (55%) in r²SCAN+rVV10, 0.35 (39%) in optB88-vdW and 0.16 (18%) in RPBE. On average rev-vdW-DF2 put the 7 from the gas 0.56 eV (77%) too low, the 5 splittings on the surface 0.29 eV (31%) too low and the 3 recombinations 0.28 eV (22%) too high. In rev-vdW-DF2, 29 differences between them of over 0.2 eV (0.87 on average) were 58% off, and 86% had the right sign. So rev-vdW-DF2 missed our pass mark (0.2 eV and 25%, with differences under 50% off and 85% right in sign). RPBE met it. Trends between faces are barely tested. No measured case had a halogen, a precursor or a large ligand, or was on Mo or a silicide.", "In all 26 whole reactions that were checked against tabulated enthalpies (of metal halides, carbonyls and RuO₄), all four methods put the way from the gaseous precursor to the film too far uphill, by a mean 1.6 to 1.9 eV a molecule (47% to 57% of the mean size). Their spread doesn't show this error, and how it's shared among the steps is unknown.", "A random 162 steps were searched again on PET-MAD alone, about three times as hard and from another seed. In rev-vdW-DF2 its top was over 0.1 eV lower (about 14% of a typical barrier) in 24, and that much higher in 11. Only 10 of the lower ones were converged saddles that lead to the products, and those were at most 0.5 eV lower.", "As a test of the program alone, VASP made r²SCAN+rVV10 single points on the same structures for 1099 steps of smaller fragments without spin. Its barriers differed from our DFT code's by a mean 0.004 eV (0.6% of their mean size), and by at most 0.03."], "outcome": "The top is a saddle that was converged on DFT's forces, with a negative curvature along its mode. DFT relaxations from its two sides gave the structures before and after it. Those could stop at 0.05 eV/Å, so either may be a shelf and no true minimum.", "top_above_the_reactants_eV": {"rev-vdW-DF2": 0.49, "r²SCAN+rVV10": 0.51, "optB88-vdW": 0.52, "RPBE": 0.73, "range": "0.24 eV, 43% of their mean size (0.03 eV without RPBE)"}, "reaction_energy_eV": {"rev-vdW-DF2": -0.08, "r²SCAN+rVV10": -0.06, "optB88-vdW": -0.04, "RPBE": -0.08, "range": "0.04 eV, of values near zero (0.04 eV without RPBE)", "signs": "agree"}, "rates": {"about": "By transition-state theory, at kT/h over the highest in free energy of the top and the two sides, with no tunnelling, diffusion or count of equivalent paths. Where two fragments meet, a constant is per site, and is to be multiplied by both coverages. The adsorbate's atoms vibrate harmonically on a rigid slab, with imaginary modes and those under 50 cm⁻¹ raised to that, which understates the entropy of what is loosely bound.", "°C": [200, 300, 400], "forward": {"rev-vdW-DF2_zero_point_change_to_the_top_eV": -0.01, "rev-vdW-DF2_prefactor_over_the_top_at_300_°C_per_s": "7.1e+11", "log10_rate_constant_per_s": {"rev-vdW-DF2": [6.6, 7.6, 8.2], "r²SCAN+rVV10": [6.4, 7.4, 8.1], "optB88-vdW": [6.4, 7.4, 8.0], "RPBE": [4.1, 5.5, 6.4], "range": [2.5, 2.1, 1.8], "range_without_RPBE": [0.2, 0.2, 0.2]}}, "backward": {"rev-vdW-DF2_zero_point_change_to_the_top_eV": 0.0, "rev-vdW-DF2_prefactor_over_the_top_at_300_°C_per_s": "1.1e+12", "log10_rate_constant_per_s": {"rev-vdW-DF2": [5.8, 6.9, 7.7], "r²SCAN+rVV10": [5.9, 6.9, 7.7], "optB88-vdW": [6.1, 7.1, 7.8], "RPBE": [3.3, 4.8, 5.9], "range": [2.8, 2.3, 1.9], "range_without_RPBE": [0.3, 0.2, 0.1]}}}, "in_rev-vdW-DF2": {"apart": {"ZrCpCl3*": "Zr to 4 Al and 1 Zr; Cl to 1 Al (×3)", "AlCl3*": "Al to 4 Al and 1 Zr; Cl to 1 Al (×2)", "AlCl4*": "Al to 4 Al and 1 Zr; Cl to 1 Al (×4)", "ZrCpCl2*": "Zr to 5 Al; Cl to 1 Al (×2)"}, "along_the_path": {"before": {"eV_against_the_top_on_the_structures_mesh": -0.11, "parting_Zr1–Cl12_Å": 2.67, "forming_Cl12–Al15_Å": 3.18, "bonded": "Zr to 5 Al; Cl to 1 Al (×6); Al to 3 Al and 1 Zr"}, "top": {"eV_against_the_top_on_the_structures_mesh": 0.0, "parting_Zr1–Cl12_Å": 3.12, "forming_Cl12–Al15_Å": 2.54, "bonded": "Zr to 5 Al; Cl to 1 Al (×6); Al to 4 Al and 1 Zr"}, "after": {"eV_against_the_top_on_the_structures_mesh": -0.73, "parting_Zr1–Cl12_Å": 4.68, "forming_Cl12–Al15_Å": 2.16, "bonded": "Zr to 5 Al; Cl to 1 Al (×4); Al to 3 Al and 1 Zr; Cl to 2 Al"}}, "at_the_top": {"bonds_to_the_slab_Å": {"Zr1–Al(s)": [3.06, 3.07, 3.1, 3.33, 3.37], "Cl12–Al(s)": [2.38], "Cl13–Al(s)": [2.37], "Cl14–Al(s)": [2.31], "Al15–Zr(s)": [2.84], "Al15–Al(s)": [2.92, 2.93, 3.0, 3.02], "Cl16–Al(s)": [2.38], "Cl17–Al(s)": [2.39], "Cl18–Al(s)": [2.37]}, "own_bonds_Å": {"Zr1–C2": 2.49, "Zr1–C4": 2.48, "C2–C4": 1.42, "Zr1–C6": 2.56, "C4–C6": 1.43, "Zr1–C8": 2.58, "C6–C8": 1.41, "Zr1–C10": 2.52, "C2–C10": 1.42, "C8–C10": 1.42, "Zr1–Cl12": 3.12, "Zr1–Cl13": 2.61, "Zr1–Cl14": 2.65, "Cl12–Al15": 2.54, "Al15–Cl16": 2.4, "Al15–Cl17": 2.38, "Al15–Cl18": 2.47}, "bader_charge_e": -2.46, "bader_charges_e": {"Zr1": 1.64, "C2": -0.14, "C4": -0.18, "C6": -0.17, "C8": -0.12, "C10": -0.14, "Cl12": -0.84, "Cl13": -0.78, "Cl14": -0.8, "Al15": 1.3, "Cl16": -0.85, "Cl17": -0.86, "Cl18": -0.86}, "work_function_eV": {"clean": 4.21, "with_it": 4.26}, "d_band_centre_of_the_bonded_atoms_when_clean_eV": 1.24, "largest_move_of_a_slab_atom_Å": 0.16, "wavenumbers_cm-1": "82i 39 45 53 58 66 75 89 106 121 126 142 147 158 163 167 176 180 190 200 201 218 234 242 267 269 278 293 305 309 589 592 788 800 805 828 830 885 900 1000 1009 1052 1057 1124 1246 1354 1366 1420 1430 3120 3136 3149 3157 3164", "structure_Å": "Zr1 0.00 0.00 1.77; C2 1.12 -0.33 3.97; H3 1.57 0.55 4.43; C4 1.75 -1.21 3.05; H5 2.78 -1.14 2.70; C6 0.82 -2.23 2.72; H7 1.02 -3.12 2.13; C8 -0.39 -1.96 3.40; H9 -1.30 -2.55 3.33; C10 -0.21 -0.77 4.16; H11 -0.97 -0.29 4.77; Cl12 2.32 2.02 2.31; Cl13 -0.80 2.40 2.41; Cl14 -2.60 -0.41 2.05; Al15 4.62 2.54 1.35; Cl16 4.04 4.74 2.15; Cl17 6.79 3.13 2.12; Cl18 5.06 0.32 2.34; Al(s) -0.21 0.38 -1.27; Al(s) 2.15 1.40 0.02; Al(s) -0.40 2.86 0.11; Al(s) -2.59 -0.83 -0.22; Al(s) -0.14 -2.27 -0.28; Zr(s) 4.40 2.40 -1.48; Al(s) 4.59 -0.08 0.06; Al(s) 4.28 5.09 -0.19; Al(s) 6.85 3.56 -0.22"}}, "notes": ["Whatever has over nine atoms other than H is in a wider cell than the rest. Each energy is taken against its own cell's clean slab.", "Past the top further bonds part, to give ZrCpCl2* + AlCl3* + Cl*, so the path doesn't end at the equation's products, and any backward rate follows only from detailed balance."], "run_times": ["a search for a fragment's poses with the learned potential PET-MAD (154 atoms): 2,607 s on 16 vCPUs (Intel Xeon).", "a search for a step's saddles with the learned potential PET-MAD (158 atoms): 1,793 s on 16 vCPUs (AMD EPYC).", "rev-vdW-DF2 search for a saddle and its ends in our DFT code, with the learned potential PET-MAD choosing the steps, 2 runs (158 atoms): 1,028 to 1,532 s each on 16 vCPUs (AMD EPYC).", "rev-vdW-DF2 relaxation of a slab in our DFT code (140 atoms): 65 s on 16 vCPUs (AMD EPYC).", "rev-vdW-DF2 single point on a slab in our DFT code, with a search for lower electronic states, 3 runs (140 to 158 atoms): 54 to 764 s each on 16 vCPUs (AMD EPYC, Intel Xeon).", "r²SCAN+rVV10 single point on a slab in our DFT code, with a search for lower electronic states, 2 runs (140 to 158 atoms): 122 to 318 s each on 16 vCPUs (AMD EPYC, Intel Xeon).", "optB88-vdW single point on a slab in our DFT code, with a search for lower electronic states, 2 runs (140 to 158 atoms): 67 to 87 s each on 16 vCPUs (AMD EPYC, Intel Xeon).", "RPBE single point on a slab in our DFT code, with a search for lower electronic states, 2 runs (140 to 158 atoms): 33 to 76 s each on 16 vCPUs (AMD EPYC, Intel Xeon).", "searches for saddles and their ends with a learned potential, and not DFT (158 atoms): 33 s on one shared H100.", "rev-vdW-DF2 force constants of an adsorbate by finite differences in our DFT code, 3 runs (158 atoms): 982 to 1,476 s each on 16 vCPUs (AMD EPYC)."]}